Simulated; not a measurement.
{"formula": "W4Ir5Ga", "space_group": "P4/mmm", "property": "optical response and colour of a metal", "method": {"name": "r²SCAN", "program": "dft", "known_error": "In our tests on 21 metals, its reflectance near 633 nm missed the measured one by 4 percentage points in the median, but by 19 to 28 in copper, TiN and AuAl₂, and in an earlier test by 38 in VN."}, "notes": ["The spectrum is that of independent particles, without local fields or spin–orbit coupling. The free electrons' damping isn't calculated, but taken as 0.1 eV. The transitions between bands are smeared by 0.1 eV, and their lifetimes, which would smooth peaks and dips, are left out.", "A reflectance is a flat surface's at normal incidence, and the colour is that of its mirror reflection in daylight. They and ε are means over polarisations. The film is free-standing and has that mean ε, and the sunlight is AM1.5G. The sphere is far smaller than the wavelength, and a value for a range is a mean over photon energy.", "The lowest plasmon is taken as the first energy at which ε₁ rises through zero with an ε₂ under 2, or under 5 if that zero is sharp."], "values": {"unscreened_plasma_energy_of_free_electrons_eV": 6.33, "least_unscreened_plasma_energy_over_polarisations_eV": 5.24, "polarisation_of_plasmon_and_onset": "across c", "lowest_plasmon_eV": null, "interband_onset_eV": null, "reflectance_percent": {"450 nm": 56, "550 nm": 56, "633 nm": 57, "650 nm": 57}, "permittivity_at_633_nm": {"ε1": 5.4, "ε2": 30}, "interband_ε2": {"0.5 eV": 31, "0.75 eV": 29, "1 eV": 28, "1.25 eV": 27, "1.5 eV": 29, "2 eV": 29, "3 eV": 24, "5 eV": 15}, "colour_CIELAB": {"L*": 80, "a*": 1, "b*": 0, "C*": 1}, "sunlight_absorbed_by_an_opaque_piece_percent": 39, "daylight_through_a_10_nm_film_percent": 15, "width_of_hyperbolic_range_eV": 0.0, "absorption_of_a_small_sphere_in_water_um2_per_um3": {"400 to 700 nm": 9.2, "700 to 1350 nm": 4.5}, "mean_interband_ε2_from_800_to_2500_nm": 28}, "structure": {"cell": {"a": 2.782, "c": 18.961}, "sites": [["W", "2g", 0, 0, 0.1026], ["W", "2g", 0, 0, 0.3074], ["Ir", "1c", 0.5, 0.5, 0], ["Ir", "2h", 0.5, 0.5, 0.2049], ["Ir", "2h", 0.5, 0.5, 0.4067], ["Ga", "1b", 0, 0, 0.5]], "relaxed_in": "r²SCAN", "starting_structure": "a calculated one from the Alexandria database"}, "ground_state": {"method": "r²SCAN", "program": "dft", "energy_above_hull_meV_per_atom": 13, "magnetic_order": "none"}, "notes_on_the_results": {"notes": ["The free electrons' plasma energy is 6.33 eV (6.8 across c and 5.2 along c). The plasmon is given for light polarised across c, where the crystal conducts best. That polarisation's ε₁ first rises through zero at 1.28 eV, but with an ε₂ of 30 that is too damped to count as a plasmon. That polarisation has no plasmon up to 24 eV.", "For light polarised across c, the ε₂ of the transitions between bands is already over 1 at 0.3 eV, the lowest energy that is looked at, so no onset is given.", "The absorption of a small sphere of it in water has no strong, clear peak between 0.5 and 5 eV, but rises to 37 μm² per μm³ by 5 eV. The sphere's plasmon needs ε₁ near −3.5 and a small ε₂.", "From 3.49 eV to 4.31 eV, ε₁ is negative for one polarisation and positive for another, and that is the widest of several such stretches. But to count as hyperbolic it has to be larger in size than ε₂ in both, and no such range is 0.05 eV wide. Within that stretch it comes nearest at 4.12 eV, where ε is −4.5 + 20i across c and 2.1 + 19i along c."]}, "run_times": {"this_property": ["r²SCAN single point with independent-particle optics (10 atoms, 484 k-points, 242-point k-mesh for the optics, 171 bands, k·p interpolation between the k-points): 2.5 min on 4 vCPUs (AMD EPYC)."]}}